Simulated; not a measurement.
{"material": "amorphous SiO₂/largely crystalline HfO₂ with an oxide layer of 50% Mo and 50% Yb", "family": "dipole layers between amorphous silica and largely crystalline hafnia", "design": {"dopant": "Yb", "codopant": "Mo", "share": 50}, "added_cations_1e14_per_cm2": {"Mo": 3.63, "Yb": 3.63}, "method": "Learned potentials made this structure. NEP89 quenched the two films, and PET-MAD relaxed them, and then, with every mass set to 25 u, melted the middle of the stack at 5000 K, held it at 3200 K for 4.5 ps, cooled it to 1400 K in 9 ps and then to 100 K, and relaxed it. r²SCAN in VASP at 420 eV (PAW, Γ point, dipole correction) then relaxed it for up to 12 steps, towards 0.12 eV/Å. Atoms tagged 0 stayed where the potentials put them, and those tagged 2 moved as one body. A threshold shift is the vacuum step of a blank, which is the same stack with a layer of HfO₂, less this stack's. The learned potential is poor for open 4f shells, so it melted Lu in place of Yb, and only the DFT relaxation tells the two apart. There Yb is trivalent, with its 4f electrons held in the core, so their levels are left out of the gap. Our DFT code has no PAW file of Eu, Gd or Yb with 4f in the core, so VASP calculated these cells. The undoped ones are our DFT code's.", "check_against_measurements": "This method missed its check: for six elements, differences between mean shifts were 0.32 V off, where 0.25 was allowed and predicting no change gives 0.44. That supports a large change's direction, and not its size. The other quantities are unchecked. No measured shift was compared for Mo. No measured shift was compared for Yb.", "limits": "There is no silicon channel, gate metal or fixed charge, and the layer was put at the interface by hand. The potentials have no explicit long-range electrostatics. PET-MAD's energies favour large dipoles more than r²SCAN's do, so it probably exaggerates differences between layers. The slab's free faces can set its gap. The melt's height is fixed by an assumed volume for each oxide, which the added thickness mostly repeats.", "note": "This is one small glass. Its step scatters from glass to glass by 0.6 to 1.2 V, depending on the layer, so only the mean of many is a prediction. A state's shares are of its weight inside VASP's PAW spheres, and another division would give other shares.", "zero_of_the_shifts": "The blank only adds HfO₂ to HfO₂, which should shift nothing, yet its vacuum step lies 0.26 ± 0.05 V from that of the stack with no layer, for an unknown cause. So the zero of these shifts is unsure by about that much, and those from the blank were mostly more negative than the measured ones. This layer's mean shift is negative from the blank and positive from the stack with no layer, so the calculation doesn't show which way it moves a threshold.", "threshold_shift_of_all_cells_V": {"mean": -0.118, "standard_error": 0.078, "cells": 128, "mean_from_the_stack_with_no_layer": 0.147}, "r2SCAN": {"vacuum_step_hafnia_less_silica_eV": -3.371, "slab_gap_eV": 1.785, "highest_filled_state_shares": {"Si": 0.01, "O": 0.97, "Hf": 0.0, "Mo": 0.0, "Yb": 0.02}, "lowest_empty_state_shares": {"Si": 0.0, "O": 0.22, "Hf": 0.07, "Mo": 0.68, "Yb": 0.02}, "threshold_shift_V": 1.454, "largest_force_left_eV_per_angstrom": 0.196, "dopants": {"Mo": {"effective_coordination_number": 4.03, "oxygen_bond_angstrom": 1.796, "share_of_its_oxygens_on_Si": 0.21, "share_of_its_oxygens_on_Hf": 0.37}, "Yb": {"effective_coordination_number": 4.72, "oxygen_bond_angstrom": 2.152, "share_of_its_oxygens_on_Si": 0.58, "share_of_its_oxygens_on_Hf": 0.21}}, "Si_O_Si_bridges": 39, "oxygens_on_one_Si": 18, "O_O_bonds": 0}, "structure_from_the_learned_potentials": {"cell_angstrom": [10.5, 10.5, 30.0], "elements": "Si Si O O Si O Si O O O O O Si O O O Si O O O O Si O O Si O O O O O Si O O O O O O Si O O Si O O O Si O O O O O O Si O Si O O O Si O Si Si O Si Si Si Si Si O Si O Si O O O O Hf O Hf O O Hf O O Hf Hf Hf O Hf Hf O Hf O O O O O O O O Hf Hf O O O Hf Hf O Hf O O O O O Hf O O Hf Hf O O O Hf O O O O O Hf O O O Hf Hf O O O O Hf Hf Hf O O O O Mo O Yb Mo O O O O O O Mo O Yb Yb O O O O O O Yb O Mo O O O", "tags": "11101100101010010100111100111001100011101110011100100000011110100000011022212222111112112111122221212221221222112112221111211121112221221121212111111111111111111111111111", "positions_angstrom": [[0.636, 9.899, 11.44], [10.227, 5.705, 10.669], [0.953, 0.653, 12.483], [8.092, 8.083, 7.77], [0.276, 3.079, 9.03], [9.827, 7.185, 10.026], [3.524, 4.917, 7.795], [3.116, 3.634, 6.851], [4.104, 8.215, 10.098], [4.098, 6.416, 5.304], [4.064, 0.238, 10.817], [0.769, 2.7, 5.874], [5.765, 0.334, 19.878], [2.774, 8.664, 6.273], [2.64, 6.227, 7.436], [7.847, 1.413, 9.516], [5.498, 5.743, 5.936], [0.425, 4.611, 9.628], [1.29, 6.825, 5.348], [4.812, 10.078, 5.868], [8.404, 7.8, 13.633], [6.982, 2.872, 12.056], [0.791, 5.749, 11.864], [7.641, 0.285, 16.252], [6.309, 0.128, 6.062], [5.06, 5.32, 7.442], [0.272, 8.33, 16.571], [4.137, 6.178, 11.83], [3.333, 4.705, 9.337], [6.863, 2.955, 7.505], [2.055, 2.389, 6.831], [5.216, 2.032, 9.326], [3.347, 1.657, 17.135], [10.346, 6.828, 7.689], [1.585, 2.335, 8.389], [8.13, 5.674, 8.783], [7.31, 10.406, 13.381], [9.015, 1.283, 10.613], [8.384, 1.939, 11.966], [6.619, 6.899, 5.88], [0.588, 0.929, 14.018], [10.434, 2.427, 14.178], [6.319, 6.513, 10.368], [3.594, 10.123, 8.303], [2.75, 7.057, 6.042], [8.756, 5.322, 11.27], [6.808, 3.927, 10.777], [5.783, 1.82, 11.854], [6.418, 1.572, 5.302], [9.166, 7.465, 5.448], [9.662, 10.311, 10.791], [3.431, 10.082, 6.696], [10.021, 4.987, 5.937], [7.791, 7.989, 6.162], [2.642, 0.963, 6.332], [6.151, 4.342, 5.328], [6.517, 0.387, 7.647], [2.452, 5.621, 15.388], [1.769, 9.702, 10.268], [3.359, 9.663, 9.86], [4.535, 1.79, 10.82], [9.66, 3.036, 7.858], [7.431, 5.346, 10.277], [9.029, 7.041, 8.609], [10.364, 6.546, 6.078], [6.956, 3.012, 5.872], [6.589, 1.735, 8.532], [8.534, 3.008, 5.475], [9.867, 3.431, 6.283], [10.276, 2.228, 10.271], [5.011, 7.241, 11.062], [7.341, 9.453, 5.609], [6.051, 7.452, 24.691], [8.443, 9.201, 22.684], [3.243, 0.451, 24.639], [8.196, 2.478, 20.575], [5.722, 2.202, 22.88], [9.86, 0.448, 23.169], [6.05, 0.452, 24.692], [3.194, 9.202, 22.682], [4.153, 6.264, 17.529], [7.435, 5.869, 15.909], [5.963, 5.395, 18.298], [5.544, 5.481, 20.287], [0.493, 3.877, 19.27], [7.194, 9.201, 24.269], [1.699, 7.998, 20.451], [0.461, 0.643, 19.307], [4.609, 7.451, 23.165], [0.402, 0.7, 17.172], [8.62, 9.154, 20.554], [7.022, 6.909, 20.393], [7.982, 8.311, 17.176], [5.722, 5.701, 22.879], [3.193, 2.202, 22.682], [0.801, 0.448, 24.695], [3.193, 5.704, 22.683], [7.21, 4.248, 20.55], [8.491, 3.952, 24.643], [8.65, 5.816, 20.499], [1.946, 5.698, 24.27], [6.05, 3.952, 24.693], [0.471, 9.2, 22.882], [1.749, 2.334, 19.063], [7.196, 5.7, 24.27], [1.946, 2.199, 24.27], [1.869, 4.039, 20.878], [7.195, 2.2, 24.27], [0.801, 3.949, 24.698], [3.242, 3.951, 24.638], [8.682, 5.842, 18.455], [0.774, 5.931, 19.375], [8.443, 2.202, 22.685], [1.235, 7.635, 18.151], [4.274, 7.244, 20.996], [3.243, 7.452, 24.641], [9.858, 7.449, 23.17], [4.61, 3.952, 23.165], [6.63, 1.666, 19.668], [9.696, 4.029, 20.982], [8.83, 3.073, 15.986], [2.441, 6.089, 20.718], [0.471, 5.699, 22.883], [9.847, 5.389, 14.905], [9.713, 9.497, 18.863], [9.611, 7.483, 21.078], [0.47, 2.2, 22.885], [3.035, 2.393, 20.654], [4.561, 3.777, 21.081], [4.546, 0.575, 20.981], [0.802, 7.449, 24.694], [1.947, 9.198, 24.269], [9.859, 3.949, 23.171], [9.494, 0.469, 20.997], [8.492, 7.452, 24.644], [8.492, 0.45, 24.642], [1.96, 9.858, 18.443], [3.19, 9.262, 20.136], [4.61, 0.453, 23.167], [9.442, 9.842, 16.623], [5.721, 9.202, 22.879], [9.606, 2.293, 19.157], [8.443, 5.703, 22.685], [9.888, 0.02, 14.687], [7.345, 6.591, 17.398], [0.518, 8.622, 12.352], [5.891, 9.605, 16.792], [2.429, 0.329, 16.678], [3.414, 2.797, 11.32], [7.099, 3.284, 13.584], [5.651, 7.594, 17.384], [6.792, 9.688, 20.318], [2.01, 0.462, 20.688], [5.943, 8.577, 14.891], [10.359, 3.888, 15.578], [1.995, 6.692, 14.323], [8.181, 1.684, 14.467], [2.783, 4.751, 11.254], [5.83, 8.3, 12.054], [0.337, 4.132, 17.296], [1.749, 4.167, 15.101], [1.914, 0.748, 14.948], [3.238, 7.84, 18.476], [3.648, 5.338, 19.298], [0.15, 7.036, 13.51], [4.038, 5.487, 15.712], [6.923, 8.724, 13.452], [2.056, 6.22, 16.939], [4.87, 10.197, 18.698], [3.648, 9.638, 16.281]]}, "structure_after_r2SCAN": {"cell_angstrom": [10.5, 10.5, 30.0], "elements": "Si Si O O Si O Si O O O O O Si O O O Si O O O O Si O O Si O O O O O Si O O O O O O Si O O Si O O O Si O O O O O O Si O Si O O O Si O Si Si O Si Si Si Si Si O Si O Si O O O O Hf O Hf O O Hf O O Hf Hf Hf O Hf Hf O Hf O O O O O O O O Hf Hf O O O Hf Hf O Hf O O O O O Hf O O Hf Hf O O O Hf O O O O O Hf O O O Hf Hf O O O O Hf Hf Hf O O O O Mo O Yb Mo O O O O O O Mo O Yb Yb O O O O O O Yb O Mo O O O", "tags": "11101100101010010100111100111001100011101110011100100000011110100000011022212222111112112111122221212221221222112112221111211121112221221121212111111111111111111111111111", "positions_angstrom": [[0.709, 9.934, 11.411], [10.274, 5.722, 10.641], [1.11, 0.698, 12.421], [8.092, 8.083, 7.77], [0.288, 3.098, 9.017], [9.833, 7.2, 10.028], [3.524, 4.917, 7.795], [3.116, 3.634, 6.851], [4.222, 8.256, 10.123], [4.098, 6.416, 5.304], [4.075, 0.254, 10.834], [0.769, 2.7, 5.874], [6.173, 0.678, 19.93], [2.774, 8.664, 6.273], [2.64, 6.227, 7.436], [7.852, 1.419, 9.532], [5.498, 5.743, 5.936], [0.463, 4.632, 9.605], [1.29, 6.825, 5.348], [4.812, 10.078, 5.868], [8.549, 7.741, 13.594], [7.024, 2.862, 12.083], [0.858, 5.806, 11.828], [7.931, 0.413, 16.282], [6.309, 0.128, 6.062], [5.06, 5.32, 7.442], [0.733, 8.728, 16.68], [4.169, 6.218, 11.841], [3.359, 4.688, 9.341], [6.863, 2.955, 7.505], [2.055, 2.389, 6.831], [5.244, 2.042, 9.366], [3.633, 1.908, 17.025], [10.346, 6.828, 7.689], [1.585, 2.335, 8.389], [8.13, 5.674, 8.783], [7.562, 10.388, 13.42], [9.041, 1.304, 10.603], [8.442, 1.942, 11.992], [6.619, 6.899, 5.88], [0.857, 1.056, 13.953], [10.825, 2.597, 14.101], [6.397, 6.54, 10.445], [3.594, 10.123, 8.303], [2.75, 7.057, 6.042], [8.826, 5.296, 11.26], [6.85, 3.933, 10.832], [5.835, 1.798, 11.897], [6.418, 1.572, 5.302], [9.166, 7.465, 5.448], [9.731, 10.35, 10.789], [3.431, 10.082, 6.696], [10.021, 4.987, 5.937], [7.791, 7.989, 6.162], [2.642, 0.963, 6.332], [6.151, 4.342, 5.328], [6.517, 0.387, 7.647], [2.721, 5.812, 15.49], [1.821, 9.661, 10.25], [3.416, 9.666, 9.856], [4.581, 1.791, 10.856], [9.66, 3.036, 7.858], [7.475, 5.344, 10.295], [9.029, 7.041, 8.609], [10.364, 6.546, 6.078], [6.956, 3.012, 5.872], [6.589, 1.735, 8.532], [8.534, 3.008, 5.475], [9.867, 3.431, 6.283], [10.279, 2.28, 10.28], [5.087, 7.276, 11.11], [7.341, 9.453, 5.609], [6.45, 7.838, 24.731], [8.843, 9.587, 22.723], [3.643, 0.837, 24.678], [8.608, 2.864, 20.626], [6.122, 2.588, 22.92], [10.26, 0.834, 23.209], [6.45, 0.838, 24.731], [3.593, 9.588, 22.721], [4.553, 6.564, 17.555], [7.785, 6.058, 16.006], [6.313, 5.632, 18.347], [5.94, 5.836, 20.315], [0.842, 4.26, 19.235], [7.594, 9.587, 24.308], [2.14, 8.36, 20.444], [0.876, 1.035, 19.279], [5.008, 7.838, 23.204], [0.773, 1.037, 17.176], [9.041, 9.568, 20.598], [7.422, 7.243, 20.327], [8.526, 8.442, 17.216], [6.122, 6.087, 22.919], [3.592, 2.588, 22.722], [1.201, 0.834, 24.734], [3.592, 6.091, 22.722], [7.597, 4.614, 20.656], [8.891, 4.338, 24.683], [9.044, 6.176, 20.562], [2.346, 6.084, 24.309], [6.45, 4.338, 24.732], [0.871, 9.586, 22.921], [2.143, 2.751, 19.069], [7.595, 6.087, 24.309], [2.346, 2.585, 24.309], [2.238, 4.412, 20.932], [7.595, 2.586, 24.309], [1.2, 4.335, 24.737], [3.641, 4.337, 24.677], [9.078, 5.974, 18.549], [1.144, 6.294, 19.457], [8.842, 2.588, 22.724], [1.689, 7.949, 18.193], [4.682, 7.593, 21.052], [3.642, 7.838, 24.68], [10.258, 7.835, 23.209], [5.009, 4.338, 23.205], [7.042, 2.015, 19.766], [10.09, 4.401, 21.038], [9.209, 3.003, 16.002], [2.831, 6.439, 20.764], [0.87, 6.085, 22.922], [10.043, 5.357, 14.816], [10.023, 9.968, 18.89], [9.984, 7.874, 21.122], [0.87, 2.586, 22.924], [3.394, 2.807, 20.69], [4.931, 4.16, 21.14], [4.961, 0.908, 21.041], [1.202, 7.835, 24.734], [2.347, 9.584, 24.308], [10.258, 4.335, 23.21], [9.931, 0.852, 21.066], [8.892, 7.838, 24.684], [8.892, 0.836, 24.682], [2.342, 10.198, 18.476], [3.599, 9.65, 20.105], [5.01, 0.839, 23.206], [9.79, 10.128, 16.678], [6.121, 9.588, 22.918], [10.005, 2.657, 19.222], [8.842, 6.089, 22.724], [10.17, 0.212, 14.733], [7.772, 6.806, 17.492], [0.57, 8.699, 12.379], [6.158, 9.814, 16.78], [2.73, 0.558, 16.606], [3.483, 2.808, 11.389], [7.172, 3.268, 13.621], [6.1, 7.859, 17.528], [7.2, 10.032, 20.383], [2.434, 0.863, 20.67], [6.228, 8.615, 15.001], [10.664, 3.946, 15.575], [2.105, 6.805, 14.428], [8.386, 1.747, 14.432], [2.828, 4.751, 11.254], [5.887, 8.309, 12.173], [0.524, 4.407, 17.311], [2.08, 4.311, 15.291], [2.207, 0.868, 14.866], [3.671, 8.181, 18.458], [4.017, 5.699, 19.346], [0.3, 7.063, 13.477], [4.335, 5.784, 15.762], [7.097, 8.715, 13.477], [2.406, 6.452, 17.053], [5.267, 10.524, 18.756], [3.984, 9.861, 16.284]]}, "run_times": ["melt and quench of 2 cells with the learned potential PET-MAD, 64 runs (170 atoms): 2,215 to 4,688 s each on 4 vCPUs (AMD EPYC, Intel Xeon).", "r²SCAN relaxation in VASP, 128 runs (170 atoms): 1,305 to 7,396 s each on 16 vCPUs (AMD EPYC, Intel Xeon).", "HSE06 single point in VASP, 4 runs (170 atoms): 1,923 to 3,424 s each on 16 vCPUs (AMD EPYC, Intel Xeon)."]}